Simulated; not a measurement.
{"material": "amorphous Ta₆₂Al₂₇Ba₁₁ oxide", "nominal_atomic_percent": {"Al": 8.81, "Ba": 3.59, "O": 67.37, "Ta": 20.23}, "how_its_cells_were_made": "The learned potential PET-MAD-S 1.6 cooled 6 melts of about 103 atoms (starting temperature 4000 to 4400 K) at 88 to 96 K/ps, with its pressure corrected to DFT's, to 45% of their starting temperature, and then to 300 K in a few ps. VASP, in r²SCAN+rVV10 without spin, then relaxed each glass's atoms and volume at 0 K. Springs kept the hot anions from pairing. So fast a quench leaves more disorder than a real glass has, and the composition may really crystallise or unmix.", "cell": "Number 1 of 6. One cell's values scatter about the glass's.", "atoms_in_the_cell": {"Al": 9, "Ba": 4, "O": 70, "Ta": 21}, "structure": {"method": "A learned potential's quench, last relaxed in r²SCAN+rVV10 by our DFT code.", "cubic_cell_side_angstrom": 11.346, "positions_angstrom": {"Al": [[5.92, 6.54, 7.41], [1.72, 9.46, 7.55], [10.76, 5.8, 9.42], [0.76, 3.11, 1.81], [5.33, 4.55, 9.92], [9.29, 9.81, 0.66], [4.04, 2.48, 6.08], [0.99, 6.53, 2.33], [4.6, 0.76, 1.51]], "Ba": [[6.73, 4.33, 4.93], [6.49, 8.71, 3.46], [8.94, 10.93, 6.09], [10.5, 3.48, 4.81]], "O": [[8.16, 2.33, 0.89], [5.57, 2.2, 6.84], [3.25, 9.52, 8.51], [8.19, 2.66, 3.71], [9.66, 5.51, 10.79], [10.04, 8.32, 10.91], [3.62, 0.7, 2.96], [8.57, 0.06, 1.1], [0.85, 8.63, 8.88], [8.76, 3.15, 10.11], [3.77, 6.7, 10.71], [10.68, 9.97, 1.69], [4.37, 10.46, 0.78], [10.74, 4.32, 8.56], [7.45, 11.1, 3.93], [10.09, 7.07, 8.43], [10.42, 3.61, 1.66], [6.14, 1.23, 2.06], [6.52, 11.02, 7.4], [5.42, 6.07, 2.98], [8.53, 8.91, 7.99], [8.05, 8.43, 5.37], [3.92, 9.4, 3.36], [0.76, 7.49, 3.76], [5.69, 8.23, 7.26], [0.57, 1.32, 1.54], [8.69, 3.49, 6.75], [9.1, 10.45, 10.32], [5.72, 5.25, 0.18], [1.54, 2.68, 3.51], [4.83, 5.73, 6.35], [3.86, 1.33, 11.31], [5.69, 6.11, 9.1], [5.34, 9.24, 9.8], [3.7, 3.92, 9.95], [1.26, 10.87, 4.27], [1.62, 2.42, 8.8], [3.13, 1.12, 5.61], [6.12, 3.16, 9.25], [4.34, 3.26, 4.5], [1.22, 4.82, 2.52], [0.96, 6.26, 10.19], [8.22, 5.44, 1.54], [4.25, 10.17, 5.87], [10.83, 1.85, 7.15], [10.65, 10.62, 8.3], [7.53, 6.12, 6.93], [10.02, 0.68, 3.52], [10.77, 6.78, 1.6], [1.95, 0.26, 10.02], [1.03, 5.82, 6.48], [3.01, 3.68, 6.88], [3.69, 4.23, 1.83], [8.39, 8.55, 1.61], [1.79, 10.03, 1.89], [1.5, 3.33, 0.22], [2.96, 6.64, 8.15], [5.14, 7.9, 1.04], [10.59, 8.68, 6.29], [8.2, 1.35, 8.41], [2.77, 5.5, 4.63], [2.7, 9.03, 10.92], [2.67, 7.08, 1.79], [7.5, 7.39, 10.8], [4.57, 0.31, 8.85], [1.51, 11.16, 7.28], [1.92, 8.4, 6.19], [6.75, 0.77, 10.34], [10.01, 6.29, 5.5], [10.43, 1.39, 9.75]], "Ta": [[9.14, 7.02, 0.78], [3.21, 9.01, 1.65], [6.27, 1.45, 8.47], [5.03, 9.91, 7.54], [0.42, 7.4, 5.56], [2.89, 3.98, 3.52], [3.59, 10.71, 10.27], [8.55, 1.04, 10.65], [3.11, 11.05, 4.44], [0.51, 0.85, 8.46], [9.57, 2.92, 8.24], [9.0, 4.0, 0.58], [2.28, 7.41, 9.72], [7.91, 1.08, 2.75], [10.05, 9.03, 9.07], [2.93, 5.47, 6.58], [4.49, 5.95, 1.45], [0.17, 11.27, 2.65], [8.9, 7.4, 6.61], [2.6, 2.53, 10.39], [5.72, 7.57, 10.53]]}}, "density": {"method": "The volume that VASP's r²SCAN+rVV10 gave after the learned potential's quench.", "known_error": "It was 4% from the measured density (root mean square) in 45 oxide glasses and dense films.", "g_per_cm3": 6.49}, "thermal_conductivity": {"method": "Calculated by the harmonic theory of Allen and Feldman, in r²SCAN+rVV10 without spin, by our plane-wave PAW DFT code. That relaxed the cell's atoms again at its volume, to 0.003 eV/Å, and found its force constants by perturbation theory, at 500 eV and Γ. They were interpolated to 4×4×4 wavevectors, with the long-ranged forces of the Born charges. A mode's diffusivity sums its couplings to the others by the heat flux, and we gave that sum's delta function a Gaussian's standard deviation of 1.1 meV, which is four spacings of the lower half of the modes. The modes have Bose–Einstein statistics, and the structure is frozen at every temperature. Anharmonicity, the long free paths of sound waves, any electrons' heat and a film's interfaces are left out.", "known_error": "It usually reads low, and it failed its check on films. For about 55 bulk oxide glasses at room temperature, it gave a median 0.8 of the measured value, and 0.65 to 1.1 for eight in ten. About a quarter of those were measured as diffusivities, which we multiplied by our own heat capacities. For 19 oxide and nitride films the median was 0.8 too, but that range was 0.5 to 1.6, and it predicted the changes between one laboratory's films no better than assuming none. In–Zn and In–Ga–Zn oxides read 0.45 to 0.75, and no oxide of Hf or Zr could be checked. Other temperatures are nearly unchecked, and the cold values can be much lower still, as Si₃N₄'s was at 100 K.", "at_300_k_w_per_m_k": 0.615, "along_x_y_and_z_at_300_k_w_per_m_k": [0.619, 0.655, 0.57], "by_temperature_w_per_m_k": {"100 K": 0.333, "150 K": 0.439, "200 K": 0.515, "250 K": 0.572, "300 K": 0.615, "400 K": 0.672, "500 K": 0.706, "600 K": 0.728}}, "dielectric_response": {"method": "Perturbation theory in r²SCAN+rVV10 by our DFT code, on a shifted 2×2×2 mesh, with the ions' part from the harmonic modes at Γ. One soft mode can dominate that part in a cell.", "known_error": "These weren't themselves checked against measurements. In 356 oxide cells both constants were a median 2% above those of a method in VASP, whose static constant erred by about 25% against measured oxides. That one was 1.6 to 1.8 times too high for five of nine films with much La or Zr, and only 0.4 to 0.6 of the four highest measured constants, those of Nb₂O₅, SrTa₂O₆, LaLuO₃ and a bismuth borate.", "electronic_dielectric_constant": 3.63, "static_dielectric_constant": 13.8, "mean_born_charges_e": {"Al": 3.16, "Ba": 2.96, "O": -2.17, "Ta": 5.32}}, "run_times": ["r²SCAN+rVV10 relaxation, perturbation theory with a field and Allen–Feldman sums in our DFT code (104 atoms): 653 s on 16 vCPUs (AMD EPYC)."]}